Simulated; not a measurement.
{"formula": "Nd2Co(SO4)2(TeO3)2", "space_group": "P-1", "property": "electronic permittivity and Born charges", "method": {"name": "HSE06 perturbation theory, with the ions held, on the structure from r²SCAN+U (U = 2.3 eV on Co), in its magnetic order", "program": "our DFT code", "known_error": "In our tests of HSE06 on 15 magnetic insulators, beside four in which it gave no value or didn't finish, the electronic permittivity was typically 6% from the measured one, and no crystal's mean error was much over 10%, except in two compounds of Eu, whose values were 20 and 51% too high, but no tested crystal had 4f in the core."}, "notes": ["The indices and the reflectance, at normal incidence, hold well below the gap and above the vibrations, and the polarisability is by Clausius and Mossotti's relation. A single permittivity is a mean over directions, and the single index and the reflectance follow from the mean electronic permittivity. The principal indices are listed lowest first, and the birefringence is their spread.", "Tensors have x along a and y in the plane of a and b, and a Born tensor is that of the atom at its site's listed position, with a row for each direction of the field. An element's sites are numbered in the structure's order.", "The structure's stability wasn't tested in HSE06.", "The values leave out spin–orbit coupling.", "The remaining notes are on the crystal's structure and ground state.", "Nd is calculated as trivalent, with its 4f electrons held in the core, so their moment and levels are left out. Its PAW file is pslibrary's, regenerated with an added f projector that was set by agreement with VASP.", "VASP's runs for spin–orbit coupling didn't start from the ground state's filling of the orbitals, and with a U they may have ended in others.", "In our tests on oxides, the gap in r²SCAN with a U missed measured ones by 0.5 eV on average, and was about as often too wide as too narrow.", "The ground state's values with spin–orbit coupling are our DFT code's without it, plus the changes that VASP finds in r²SCAN+U, since our DFT code can't add it with our PAW files that hold 4f electrons in the core.", "r²SCAN+U can choose the wrong magnetic order, or give one to a crystal that really has none."], "caution": "Some of these results are doubtful; see the notes after them.", "structure": {"cell": {"a": 5.381, "b": 7.978, "c": 8.253, "alpha": 64.88, "beta": 72.52, "gamma": 86.88}, "sites": [["Nd", "2i", 0.092, 0.2499, 0.518], ["Co", "1a", 0, 0, 0], ["Te", "2i", 0.4777, 0.7347, 0.1542], ["S", "2i", 0.2162, 0.7519, 0.7537], ["O", "2i", 0.0662, 0.5959, 0.7656], ["O", "2i", 0.1183, 0.7806, 0.9257], ["O", "2i", 0.179, 0.919, 0.5883], ["O", "2i", 0.2519, 0.9241, 0.1616], ["O", "2i", 0.2554, 0.5694, 0.3897], ["O", "2i", 0.2824, 0.1891, 0.7606], ["O", "2i", 0.4958, 0.7206, 0.7201]], "relaxed_in": "r²SCAN+U (U = 2.3 eV on Co)", "starting_structure": "a calculated one from the Materials Project"}, "values": {"electronic_permittivity": 3.14, "refractive_index": 1.77, "principal_refractive_indices": [1.712, 1.785, 1.818], "birefringence": 0.106, "reflectance_below_the_gap": 0.078, "electronic_polarisability_Å3_per_formula_unit": 30.3, "electronic_permittivity_tensor": [[3.3, 0.03, -0.01], [0.03, 3.02, -0.12], [-0.01, -0.12, 3.1]], "born_charges_e": [{"site": "Nd", "mean": 4.15, "tensor": [[4.35, -0.08, 0.09], [0.14, 3.95, 0.25], [-0.04, -0.13, 4.16]]}, {"site": "Co", "mean": 2.27, "tensor": [[2.55, 0.01, -0.28], [-0.27, 2.12, -0.32], [-0.1, 0.19, 2.13]]}, {"site": "Te", "mean": 3.31, "tensor": [[3.89, 0.2, -0.16], [0.27, 2.88, -0.77], [-0.01, -0.74, 3.18]]}, {"site": "S", "mean": 3.85, "tensor": [[3.89, 0, 0.32], [-0.35, 3.8, 0.49], [0.03, 0.66, 3.86]]}, {"site": "O1", "mean": -1.56, "tensor": [[-1.65, -0.48, -0.36], [-0.53, -1.76, -0.08], [-0.32, -0.13, -1.26]]}, {"site": "O2", "mean": -1.7, "tensor": [[-1.23, 0.04, -0.11], [0.12, -1.8, -0.97], [-0.03, -1.01, -2.07]]}, {"site": "O3", "mean": -1.73, "tensor": [[-1.41, 0.12, -0.62], [0.2, -2.02, 0.41], [-0.57, 0.39, -1.76]]}, {"site": "O4", "mean": -1.82, "tensor": [[-2.08, 0.64, 0.32], [0.44, -1.61, 0.22], [-0.08, 0.63, -1.78]]}, {"site": "O5", "mean": -1.96, "tensor": [[-1.58, 0.09, 0.86], [-0.32, -2.03, 0.96], [0.84, 0.51, -2.29]]}, {"site": "O6", "mean": -1.95, "tensor": [[-2.87, -1.04, -0.8], [-0.49, -1.19, -0.05], [-0.34, -0.02, -1.78]]}, {"site": "O7", "mean": -1.73, "tensor": [[-2.59, 0.51, 0.59], [0.66, -1.29, -0.3], [0.56, -0.25, -1.32]]}]}, "ground_state": {"method": "r²SCAN+U", "program": "our DFT code", "energy_above_hull_meV_per_atom": 0, "magnetic_order_without_4f_moments": "ferromagnetic", "kind_of_order_is_decided_in_this_method": false}, "notes_on_the_results": {"notes": ["The field's k-mesh was a little too coarse. So HSE06's response is corrected by half of the change that PBEsol+U shows from that mesh to a converged one, since HSE06's electronic permittivity changed by about that share in our tests. Uncorrected, the mean electronic permittivity is 3.13.", "The remaining notes are on the crystal's structure and ground state.", "The magnetic order is undecided, since the lowest states are too close to rank with confidence.", "The gap depends on the order: in r²SCAN+U and on the same k-points, another state, with opposed spins and no net moment, has a gap that is 0.10 eV wider."]}, "run_times": {"this_property": ["Our DFT code, HSE06 single point (21 atoms, 12 k-points, spin-polarised): 8.0 min on 16 vCPUs (Intel Xeon).", "Our DFT code, HSE06 DFPT permittivity and Born charges with their ground state (21 atoms, 12 k-points, spin-polarised): 25 min on 32 vCPUs (Intel Xeon).", "Our DFT code, PBEsol+U single point, 4 runs (21 atoms, spin-polarised): from 32 s (24 k-points, light settings) to 4.4 min (36 k-points) on 4 vCPUs, summing to 6.1 min.", "Our DFT code, PBEsol+U single point (21 atoms, 140 k-points, spin-polarised): 41 s on 16 vCPUs (AMD EPYC).", "Our DFT code, PBEsol+U search for the lowest filling of the orbitals, 2 runs (21 atoms, 12 k-points, spin-polarised, light settings): 24 s to 2.5 min each on 4 vCPUs.", "Our DFT code, PBEsol+U single point with band energies, 2 runs (21 atoms, 140 k-points, spin-polarised): 35 s (bands at 52 k-points) and 62 s (bands at 151 k-points) on 16 vCPUs (AMD EPYC).", "Our DFT code, PBEsol+U DFPT permittivity and Born charges with their ground state, 2 runs (21 atoms, spin-polarised): 63 s (12 k-points) and 4.5 min (36 k-points, 96-point k-mesh for the field's response in a reduced basis) on 16 vCPUs (AMD EPYC).", "Together these used 18 vCPU-hours."]}}